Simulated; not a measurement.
{"formula": "Sr2Ca", "space_group": "I4/mmm", "property": "Bader charges", "method": {"name": "r²SCAN, with Bader's analysis of the density", "program": "our DFT code", "known_error": "In our tests on over 100 crystals, our DFT code's and VASP's mean charges of an element differed by 0.01 e in the median, and by about 0.3 e at most, in perchlorates, where our DFT code's match a calculation with all the electrons."}, "notes": ["A Bader charge is not an oxidation state: in a salt it's usually smaller, and in an alloy it also counts how the atoms share the space.", "Our own script averages the atoms' charges, and gives any maximum of the density on a bond between two like atoms of a non-metal or metalloid to those atoms.", "Electrons between the atoms, as in an electride, count as an atom's unless the density has a maximum there."], "caution": "The crystal's structure or ground state is in some doubt; see the notes after the results.", "structure": {"cell": {"a": 4.203, "c": 17.659}, "sites": [["Sr", "4e", 0, 0, 0.339], ["Ca", "2a", 0, 0, 0]], "relaxed_in": "r²SCAN", "starting_structure": "a calculated one from the Alexandria database"}, "values": {"mean_charges_e": {"Sr": 0.49, "Ca": -0.97}, "mean_basin_volumes_Å3": {"Sr": 43.6, "Ca": 68.8}}, "ground_state": {"method": "r²SCAN", "program": "our DFT code", "energy_above_hull_meV_per_atom": 29, "magnetic_order": "none"}, "notes_on_the_results": {"notes": ["The remaining notes are on the crystal's structure and ground state.", "The crystal's relaxation moved far from the starting structure.", "The crystal's relaxation began in space group Immm with 3 atoms in the primitive cell, and ended within 0.03 Å of the higher symmetry of space group I4/mmm.", "The crystal lies 29 meV per atom above another structure of this formula, one from our own calculations in space group P-3m1."]}, "run_times": {"this_property": ["Our DFT code, r²SCAN single point with Bader charges (3 atoms, 1,600 k-points): 24 s on 4 vCPUs (Intel Xeon)."]}}